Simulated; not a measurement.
{"formula": "Na3ScCl6", "space_group": "P2_1/c", "property": "relaxed structure and formation energy", "method": {"name": "r²SCAN", "program": "dft", "known_error": "On oxides and halides in our tests, it missed measured formation enthalpies by 0.07 eV per atom and volumes by 1% on average. Its competing phases and elements may have used any of our builds. Put on one zero, their energies agreed within 0.13 meV per atom in nine of ten, but about one magnetic run in fifty ended in another state."}, "notes": ["A learned potential took the relaxation's first steps, and DFT finished it. No distortion of lower symmetry was looked for, except any that an order of spins or orbitals brings, so the crystal may be unstable against one.", "The hull is built from a list of measured and predicted phases of these elements, in the same method. Most of those were relaxed by a learned potential and then loosely by DFT, which in a few left the potential's cell as it was.", "In our tests the cohesive energies of 22 transition metals missed by 0.4 eV per atom on average, and a compound carries its elements' errors in proportion.", "A label such as Na1 counts that element's sites, in the structure's order.", "The formation energy is relative to bcc Na, hcp Sc (ferromagnetic in r²SCAN, unlike the real metal; the moments lower that metal by about 40 meV per Sc atom) and Cl₂ molecules.", "The gap of a halide in r²SCAN is typically 25 to 35% too narrow, by our tests."], "structure": {"cell": {"a": 6.653, "b": 7.142, "c": 11.884, "beta": 123.66}, "sites": [["Na", "2a", 0, 0, 0], ["Na", "4e", 0.2127, 0.086, 0.7455], ["Sc", "2d", 0.5, 0, 0.5], ["Cl", "4e", 0.1306, 0.1774, 0.4354], ["Cl", "4e", 0.2601, 0.7036, 0.4255], ["Cl", "4e", 0.4037, 0.0531, 0.2665]], "relaxed_in": "r²SCAN", "before_relaxation": {"source": "a calculated one from the Materials Project", "space_group": "P2_1/c", "cell": {"a": 6.649, "b": 7.131, "c": 11.835, "beta": 123.57}, "sites": [["Na", "2a", 0, 0, 0], ["Na", "4e", 0.2121, 0.0819, 0.7428], ["Sc", "2d", 0.5, 0, 0.5], ["Cl", "4e", 0.1311, 0.1777, 0.4373], ["Cl", "4e", 0.2589, 0.7035, 0.4245], ["Cl", "4e", 0.4023, 0.0559, 0.2655]]}}, "values": {"formation_energy_eV_per_atom": -2.242, "energy_above_hull_meV_per_atom": 0, "cohesive_energy_eV_per_atom": 3.75, "band_gap_eV": 4.48, "gap_is_direct": false, "least_direct_gap_eV": 4.5, "density_g_per_cm3": 2.31, "volume_Å3_per_atom": 23.5, "magnetic_order": "none", "dimensions_of_bonding": 3, "is_polar": false, "nearest_neighbours_Å": {"Sc–Cl": 2.48, "Na–Cl": 2.72}, "neighbours": {"Na1": "6 Cl (2 at 2.72, 2 at 2.75 and 2 at 2.82 Å) [NaCl₆ octahedron, angles 87 to 93°]", "Na2": "7 Cl (6 at 2.81 to 3.10 and 1 at 3.47 Å) [1 more Cl at 3.62 Å]", "Sc": "6 Cl (2 at 2.48, 2 at 2.50 and 2 at 2.51 Å) [ScCl₆ octahedron]", "Cl1": "1 Sc at 2.48 Å and 4 Na (3 at 2.72 to 3.10 and 1 at 3.47 Å)", "Cl2": "1 Sc at 2.50 Å and 3 Na (1 at 2.75, 1 at 2.87 and 1 at 3.03 Å)", "Cl3": "1 Sc at 2.51 Å and 3 Na (1 at 2.81 and 2 at 2.82 Å)"}, "shortest_distances_of_other_pairs_Å": {"Na–Na": 3.83, "Na–Sc": 3.89}, "lowest_mixture_of_other_formulas": [{"formula": "NaScCl4", "space_group": "Pbcn", "share_of_atoms": 0.6, "formation_energy_eV_per_atom": -2.334, "structure_is_from": "the Materials Project"}, {"formula": "NaCl", "space_group": "Fm-3m", "share_of_atoms": 0.4, "formation_energy_eV_per_atom": -2.098, "structure_is_from": "the Materials Project"}], "energy_above_that_mixture_meV_per_atom": -2}, "notes_on_the_results": {"notes": ["Through its 6 Cl, Na1 shares faces with 2 Na, edges with 2 Na, and corners with 4 Na (Na–Cl–Na 103 to 122°) and 6 Sc. Through its 7 Cl, Na2 shares a face with 1 Na, edges with 4 Na and 3 Sc, and corners with 6 Na and 1 Sc. Through its 6 Cl, Sc shares edges with 6 Na, and corners with 8 Na.", "Another structure of this formula, one built by analogy with a form of Na₃ScBr₆, in space group P-31c, lies 5 meV per atom below the crystal, which counts as a tie, and its volume is about 7% larger.", "The relaxed crystal is itself among the listed phases, one from the Materials Project, and the Materials Project or the COD lists a sample in its space group.", "No moments survive from a start with parallel spins.", "The band gap is indirect, from Γ to the zone-boundary point k = (0.5, 0, 0). The least direct gap lies at Γ. Here k is in the reciprocal axes of the conventional cell."]}, "run_times": {"relaxation_and_ground_state": ["r²SCAN single point (20 atoms, 24 k-points, spin-polarised): 22 s on 4 vCPUs (AMD EPYC).", "r²SCAN single point (20 atoms, 90 k-points): 10 s on 16 vCPUs (AMD EPYC).", "r²SCAN relaxation (20 atoms, 24 k-points, 4 steps): 10 s on 16 vCPUs (AMD EPYC).", "r²SCAN single point with band energies, 2 runs (20 atoms, 24 k-points): 10 s (bands at 19 k-points) and 14 s (bands at 74 k-points) on 16 vCPUs (AMD EPYC).", "r²SCAN single point with band energies (20 atoms, 24 k-points, bands at 9 k-points): 18 s on 4 vCPUs (AMD EPYC).", "Together these used 14 vCPU-minutes."]}}